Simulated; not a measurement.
{"formula": "Ag4Zn5Ga", "space_group": "P4/mmm", "property": "plasma frequency and Fermi velocity", "method": {"name": "r²SCAN", "program": "The DFT code and BoltzTraP2 26.3.1", "known_error": "In our tests on 28 metals, its plasma frequencies missed the measured ones by 13% in the median and were mostly too high, most of all in the magnets Fe and FeSn, at 1.7 and 2.6 times the measured."}, "notes": ["BoltzTraP2 interpolated the bands from 2208 irreducible k-points. The sums over the Fermi surface are at 300 K, without spin–orbit coupling. The plasma frequency is Drude's, unscreened. All electrons are taken to have one mean free path λ, which isn't calculated. Correlations that make electrons heavier are left out."], "structure": {"cell": {"a": 2.872, "c": 19.001}, "sites": [["Ag", "2g", 0, 0, 0.0983], ["Ag", "2g", 0, 0, 0.2965], ["Zn", "1c", 0.5, 0.5, 0], ["Zn", "2h", 0.5, 0.5, 0.1969], ["Zn", "2h", 0.5, 0.5, 0.3984], ["Ga", "1b", 0, 0, 0.5]], "relaxed_in": "r²SCAN", "starting_structure": "a calculated one from the Alexandria database"}, "values": {"plasma_frequency_eV": 8.17, "rms_fermi_velocity_1e5_m_per_s": 12.0, "resistivity_times_mean_free_path_1e-16_ohm_m2": 9.69, "lowest_plasma_frequency_eV": 7.91, "highest_plasma_frequency_eV": 8.3, "resistivity_times_mean_free_path_along_best_axis_1e-16_ohm_m2": 9.14, "resistivity_times_mean_free_path_along_worst_axis_1e-16_ohm_m2": 11.0}, "ground_state": {"method": "r²SCAN", "program": "dft", "energy_above_hull_meV_per_atom": 57, "magnetic_order": "none"}, "notes_on_the_results": {"notes": ["The plasma frequency is 8.30 eV in the ab plane and 7.91 along c, with a root mean square of 8.17. On their own k-mesh, these sums have 0.28 states per eV and atom at the Fermi level.", "The resistivity times λ is 9.14 × 10⁻¹⁶ Ω m² in the ab plane and 11.0 along c, with a harmonic mean of 9.69."]}, "run_times": {"this_property": ["r²SCAN single point with band energies (10 atoms, 288 k-points, bands at 70 k-points): 18 s on 4 vCPUs (AMD EPYC).", "r²SCAN single point with band energies, 11 runs (10 atoms, 288 k-points): from 9 s (bands at 155 k-points) to 21 s (bands at 320 k-points) on 16 vCPUs (AMD EPYC), summing to 2.8 min.", "BoltzTraP2, band interpolation and Boltzmann transport, 5 runs (10 atoms, 9 bands): from 12 s (155 irreducible k-points) to 50 s (2,208 irreducible k-points) on 4 vCPUs (AMD EPYC), summing to 1.9 min.", "Together these used 53 vCPU-minutes."]}}